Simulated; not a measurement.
{"material": "amorphous Sc₀.₈Si₀.₂O₁.₁₆N₀.₂₉ on GaN", "family": "amorphous insulators on GaN and silicon carbide", "design": {"channel": "GaN", "host": "Sc", "guest": "Si", "share": 0.2, "nitrogen": 0.2}, "what": "one cell of amorphous Sc₀.₈Si₀.₂O₁.₁₆N₀.₂₉", "formula": "Sc36N14O51Si9", "method": "Quenched from the melt with the learned potential PET-MAD, which also gave the vibrations, and relaxed with its cell in r²SCAN (our DFT code). The gap with vibrations is from one snapshot, so its difference from the gap at rest is noisy. A gap is at Γ. It passes over one filled level for every 20 anions, and up to as many empty ones that are spread over fewer than ten atoms. The number of empty levels that are passed over is 0 in r²SCAN, 1 in HSE06, and in dielectric-dependent PBE0 0 at rest and 0 in the snapshot. So those four gaps may not all end on the same level. With no empty level passed over in each, and the same filled ones, the gaps would be 3.36, 4.31, 4.90 and 4.62 eV. Our DFT code is version 0.2.0, and VASP is version 6.6.1, in our patched build r10. PET-MAD gives forces in two ways, as the gradient of its energy and by a quicker direct prediction, which needn't agree with it. This cell was quenched with the gradient, and the glasses in the method's own check against measurements with the direct forces. The optical permittivity is from r²SCAN in VASP.", "check_against_measurements": {"summary": "Barriers for holes were compared with 18 photoemission values from three groups, mostly of simple oxides on GaN. A change of insulator within one group's values was 0.63 eV off, against 1.03 eV for predicting no change, but among the metal oxides alone it was hardly better than predicting no change. Barriers for electrons failed the same check (1.6 eV off, no better than no change), and oxynitrides, the interface's own dipole and the other properties are unchecked.", "properties": {"barrier for holes": {"bar": "missed, with an error in a change of 0.63 eV, where 0.5 was allowed and predicting no change gives 1.03", "least_change_taken_as_resolved": "0.65 eV"}}, "failed": {"barrier for electrons": "an error in a change of 1.63 eV, against a bar of 0.50 and 1.60 for predicting no change"}}, "known_limit": "Against 12 measured cases on GaN and SiC, ten of this method's conduction edges were within about 0.8 eV, as often high as low. MgO's was about 3 eV too low, and that of an oxide of Al and Ti 1.5 eV too high. So a change in the barrier for electrons between insulators was no better than predicting none.", "caveats": ["By our own rule, a cell is partly crystallised if its cations' strongest Bragg peak is over half a perfect crystal's. Glassy ones have 0.15 to 0.4 of it, and some lie between.", "The hybrid's gaps of these glasses can miss those of real films by about 2 eV either way. Silica's is 9.9 eV against a measured 8.9 (Afanas'ev and Stesmans, 2000), and MgO's barriers on GaN are 2.3 eV for holes and 0.1 for electrons, against a measured 1.2 and 2.8 (Supardan and colleagues, 2019)."], "quench_ps": 13.8, "partly_crystallised": false, "density_g_cm3": 3.533, "optical_permittivity_zz": 4.341, "gap_ev": {"r2scan": 3.361, "hse06": 4.409, "dielectric_dependent_pbe0": 4.901, "dielectric_dependent_pbe0_with_vibrations": 4.618}, "cations": {"Sc": {"anions_around": 5.889, "median_bond_angstrom": 2.141}, "Si": {"anions_around": 4.0, "median_bond_angstrom": 1.677}}, "largest_force_left_ev_angstrom": 0.034, "structure_from_learned_potential": {"lattice_angstrom": [[11.072, 0.0, 0.0], [0.0, 11.072, 0.0], [0.0, 0.0, 11.072]], "sites_fractional": [["Sc", 0.7471, 0.8553, 0.1049], ["O", 0.0377, 0.6366, 0.9452], ["O", 0.2405, 0.3789, 0.9837], ["Sc", 0.5739, 0.2415, 0.6586], ["O", 0.0941, 0.9237, 0.3082], ["N", 0.1275, 0.4793, 0.5225], ["O", 0.8905, 0.9512, 0.178], ["Sc", 0.9085, 0.6237, 0.7917], ["O", 0.3323, 0.8302, 0.7343], ["O", 0.7691, 0.8069, 0.9312], ["O", 0.1833, 0.1378, 0.0788], ["O", 0.0413, 0.0068, 0.6354], ["O", 0.9776, 0.4666, 0.7417], ["N", 0.8024, 0.5276, 0.8993], ["Si", 0.9493, 0.9369, 0.313], ["Sc", 0.5955, 0.1829, 0.9794], ["Si", 0.3338, 0.6215, 0.4049], ["O", 0.5839, 0.8979, 0.7809], ["Sc", 0.3805, 0.0077, 0.4751], ["Sc", 0.8569, 0.3409, 0.8372], ["O", 0.4808, 0.2693, 0.4394], ["Sc", 0.2886, 0.267, 0.3811], ["Sc", 0.6234, 0.1592, 0.3764], ["O", 0.5119, 0.6745, 0.6844], ["Sc", 0.5822, 0.8033, 0.3733], ["O", 0.5346, 0.0, 0.3573], ["O", 0.7589, 0.2659, 0.9858], ["O", 0.2089, 0.6406, 0.3282], ["O", 0.5663, 0.5962, 0.1046], ["Sc", 0.0973, 0.6498, 0.4891], ["Sc", 0.2833, 0.4857, 0.6336], ["O", 0.4684, 0.8478, 0.5294], ["O", 0.6823, 0.3606, 0.7524], ["O", 0.8944, 0.812, 0.3753], ["Sc", 0.8407, 0.129, 0.0889], ["Sc", 0.0018, 0.851, 0.9781], ["N", 0.9314, 0.2891, 0.4554], ["Sc", 0.0246, 0.4271, 0.3667], ["O", 0.4554, 0.0692, 0.6308], ["N", 0.1183, 0.8804, 0.8487], ["N", 0.2998, 0.6678, 0.5502], ["Sc", 0.3836, 0.4994, 0.9594], ["Sc", 0.4349, 0.7351, 0.1352], ["O", 0.1863, 0.3559, 0.7358], ["O", 0.2686, 0.5751, 0.8194], ["Sc", 0.0392, 0.3326, 0.6165], ["Sc", 0.9104, 0.525, 0.0544], ["Sc", 0.7416, 0.9795, 0.8604], ["Sc", 0.3109, 0.2055, 0.9757], ["O", 0.6988, 0.8534, 0.4938], ["Sc", 0.4294, 0.0107, 0.8064], ["N", 0.213, 0.2049, 0.5542], ["O", 0.9228, 0.0244, 0.9383], ["Sc", 0.252, 0.7515, 0.9074], ["Sc", 0.2108, 0.9869, 0.1842], ["Sc", 0.119, 0.4623, 0.8733], ["O", 0.231, 0.923, 0.5192], ["Sc", 0.1224, 0.0577, 0.4702], ["O", 0.9482, 0.597, 0.3841], ["N", 0.5628, 0.4266, 0.2777], ["O", 0.2746, 0.0878, 0.3404], ["O", 0.3732, 0.4759, 0.4339], ["O", 0.0136, 0.7363, 0.6281], ["N", 0.4945, 0.3474, 0.0199], ["O", 0.4409, 0.6844, 0.3285], ["O", 0.5897, 0.8358, 0.1869], ["N", 0.9436, 0.2114, 0.7323], ["O", 0.9951, 0.3698, 0.9777], ["N", 0.6853, 0.0215, 0.0455], ["O", 0.769, 0.1787, 0.275], ["O", 0.5438, 0.189, 0.191], ["O", 0.9688, 0.2113, 0.2021], ["Sc", 0.6224, 0.9724, 0.6074], ["N", 0.9316, 0.055, 0.407], ["Si", 0.4043, 0.755, 0.6261], ["Si", 0.65, 0.5447, 0.2202], ["Si", 0.5127, 0.4136, 0.4232], ["O", 0.144, 0.8242, 0.0855], ["O", 0.9077, 0.6973, 0.1642], ["Si", 0.2746, 0.2362, 0.6914], ["Si", 0.9032, 0.1929, 0.3384], ["O", 0.2932, 0.6259, 0.0682], ["O", 0.5908, 0.4565, 0.5363], ["O", 0.3459, 0.3213, 0.2099], ["O", 0.5431, 0.5472, 0.8649], ["O", 0.5989, 0.1251, 0.8088], ["O", 0.4373, 0.0731, 0.9895], ["O", 0.3648, 0.9011, 0.1758], ["Sc", 0.0578, 0.077, 0.8078], ["Sc", 0.6424, 0.529, 0.6957], ["O", 0.77, 0.6663, 0.6774], ["N", 0.685, 0.1407, 0.5491], ["Si", 0.8583, 0.6813, 0.3046], ["N", 0.7085, 0.6534, 0.3127], ["Sc", 0.1134, 0.3122, 0.1277], ["O", 0.0532, 0.4905, 0.1765], ["Sc", 0.5807, 0.7349, 0.8574], ["Sc", 0.1348, 0.6525, 0.1575], ["Sc", 0.8409, 0.8052, 0.5836], ["Sc", 0.6559, 0.4553, 0.9791], ["N", 0.2657, 0.1337, 0.8062], ["O", 0.7576, 0.4768, 0.1444], ["O", 0.1411, 0.3119, 0.306], ["O", 0.3977, 0.3249, 0.6804], ["Sc", 0.1462, 0.8613, 0.668], ["Si", 0.4856, 0.3255, 0.1738], ["O", 0.4358, 0.7793, 0.9538], ["Sc", 0.5134, 0.0052, 0.1589], ["Sc", 0.8673, 0.1166, 0.5907], ["O", 0.8015, 0.9552, 0.6828]]}, "structure_after_r2scan": {"lattice_angstrom": [[11.186, -0.146, -0.142], [-0.146, 11.071, 0.028], [-0.142, 0.028, 10.945]], "sites_fractional": [["Sc", 0.7356, 0.8512, 0.1126], ["O", 0.0426, 0.6323, 0.9465], ["O", 0.2439, 0.3792, 0.9902], ["Sc", 0.5708, 0.239, 0.6609], ["O", 0.093, 0.9286, 0.3085], ["N", 0.1301, 0.4799, 0.5253], ["O", 0.8893, 0.9427, 0.1762], ["Sc", 0.9212, 0.6184, 0.7806], ["O", 0.3312, 0.8318, 0.7328], ["O", 0.7425, 0.8036, 0.9389], ["O", 0.1805, 0.1361, 0.0726], ["O", 0.04, 0.0056, 0.636], ["O", 0.9853, 0.4606, 0.7395], ["N", 0.8097, 0.5259, 0.8872], ["Si", 0.9498, 0.9337, 0.313], ["Sc", 0.5968, 0.1795, 0.9852], ["Si", 0.3318, 0.6181, 0.4054], ["O", 0.5777, 0.8992, 0.7796], ["Sc", 0.3809, 0.0029, 0.469], ["Sc", 0.8625, 0.3377, 0.832], ["O", 0.4914, 0.2778, 0.4442], ["Sc", 0.2943, 0.2715, 0.3854], ["Sc", 0.6285, 0.1663, 0.378], ["O", 0.5097, 0.6787, 0.6878], ["Sc", 0.5818, 0.8028, 0.3734], ["O", 0.5404, 0.0036, 0.3634], ["O", 0.7626, 0.2608, 0.9803], ["O", 0.2072, 0.6369, 0.3268], ["O", 0.5424, 0.6035, 0.1025], ["Sc", 0.098, 0.6493, 0.4886], ["Sc", 0.2865, 0.4883, 0.6412], ["O", 0.4686, 0.8468, 0.5278], ["O", 0.6742, 0.3671, 0.7573], ["O", 0.9015, 0.8055, 0.3764], ["Sc", 0.8432, 0.1248, 0.0867], ["Sc", 0.9988, 0.85, 0.9868], ["N", 0.9384, 0.2834, 0.4551], ["Sc", 0.0293, 0.4243, 0.3649], ["O", 0.4561, 0.0694, 0.6255], ["N", 0.1115, 0.8776, 0.8523], ["N", 0.3008, 0.6658, 0.5494], ["Sc", 0.3911, 0.5043, 0.9709], ["Sc", 0.4207, 0.7401, 0.1418], ["O", 0.1913, 0.3539, 0.741], ["O", 0.27, 0.5755, 0.8215], ["Sc", 0.0463, 0.329, 0.6165], ["Sc", 0.9082, 0.5204, 0.0492], ["Sc", 0.734, 0.9754, 0.863], ["Sc", 0.314, 0.2068, 0.9783], ["O", 0.7023, 0.8537, 0.4917], ["Sc", 0.4279, 0.0118, 0.8058], ["N", 0.2089, 0.2104, 0.5544], ["O", 0.9198, 0.0186, 0.9406], ["Sc", 0.2433, 0.748, 0.9112], ["Sc", 0.2097, 0.9895, 0.1855], ["Sc", 0.1244, 0.4595, 0.8764], ["O", 0.2293, 0.9253, 0.5199], ["Sc", 0.1233, 0.0601, 0.4703], ["O", 0.9449, 0.5886, 0.3826], ["N", 0.5649, 0.4321, 0.274], ["O", 0.2749, 0.0921, 0.3426], ["O", 0.3736, 0.4736, 0.43], ["O", 0.0183, 0.7352, 0.627], ["N", 0.4969, 0.3464, 0.0179], ["O", 0.4395, 0.682, 0.3318], ["O", 0.578, 0.8398, 0.1885], ["N", 0.9481, 0.2073, 0.7349], ["O", 0.996, 0.3658, 0.9761], ["N", 0.6834, 0.0212, 0.0501], ["O", 0.7721, 0.1766, 0.2737], ["O", 0.5495, 0.1915, 0.1931], ["O", 0.9742, 0.2034, 0.2046], ["Sc", 0.6215, 0.9708, 0.6039], ["N", 0.9288, 0.0487, 0.4083], ["Si", 0.4026, 0.7567, 0.6271], ["Si", 0.6424, 0.552, 0.2042], ["Si", 0.5161, 0.4232, 0.4203], ["O", 0.1451, 0.8248, 0.0891], ["O", 0.921, 0.6913, 0.1612], ["Si", 0.276, 0.2374, 0.6925], ["Si", 0.9057, 0.1868, 0.3388], ["O", 0.285, 0.626, 0.07], ["O", 0.5947, 0.4821, 0.5282], ["O", 0.353, 0.3123, 0.2096], ["O", 0.5441, 0.5509, 0.8652], ["O", 0.5934, 0.1248, 0.8123], ["O", 0.4356, 0.0725, 0.9943], ["O", 0.3611, 0.9058, 0.1919], ["Sc", 0.0567, 0.0733, 0.8134], ["Sc", 0.6449, 0.5417, 0.6941], ["O", 0.7796, 0.669, 0.6706], ["N", 0.6876, 0.1436, 0.5547], ["Si", 0.8632, 0.6776, 0.2993], ["N", 0.7122, 0.665, 0.2891], ["Sc", 0.1155, 0.3092, 0.1269], ["O", 0.0489, 0.4838, 0.176], ["Sc", 0.5662, 0.7397, 0.8677], ["Sc", 0.1281, 0.6485, 0.1555], ["Sc", 0.8469, 0.8121, 0.5831], ["Sc", 0.6597, 0.4423, 0.9525], ["N", 0.2703, 0.1316, 0.8057], ["O", 0.7432, 0.4857, 0.1236], ["O", 0.1499, 0.3174, 0.3057], ["O", 0.399, 0.3265, 0.6801], ["Sc", 0.1461, 0.8654, 0.6707], ["Si", 0.49, 0.3254, 0.1734], ["O", 0.4229, 0.7861, 0.9587], ["Sc", 0.5104, 0.0075, 0.164], ["Sc", 0.8686, 0.1142, 0.5917], ["O", 0.7987, 0.9556, 0.6863]]}, "run_times": ["r²SCAN and HSE06 on the channel's crystal in our DFT code (4 atoms): 11 s on 16 vCPUs (Intel Xeon).", "melt and quench of the insulator on the channel with PET-MAD, 10 runs (299 atoms): 839 to 1,743 s each on 16 vCPUs (AMD EPYC, Intel Xeon).", "r²SCAN relaxation of the stack in our DFT code, 10 runs (389 atoms): 345 to 870 s each on 16 vCPUs (AMD EPYC, Intel Xeon).", "melt, quench and vibrations of the glass with PET-MAD, on its energy's gradient, 6 runs (110 atoms): 2,715 to 3,529 s each on 4 vCPUs (AMD EPYC, Intel Xeon).", "r²SCAN relaxation of the glass in our DFT code, 6 runs (110 atoms): 103 to 749 s each on 16 vCPUs (AMD EPYC, Intel Xeon).", "levels of the glass in our DFT code, once with HSE06 and twice with dielectric-dependent PBE0, 6 runs (110 atoms): 242 to 1,121 s each on 16 vCPUs (AMD EPYC, Intel Xeon)."]}